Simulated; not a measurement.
{"material": "amorphous B₂O₃ on monolayer MoS₂", "family": "amorphous insulators on monolayer channels", "design": {"channel": "MoS2", "host": "B", "guest": null, "share": 0.4, "nitrogen": 0}, "what": "one periodic stack of amorphous B₂O₃ and monolayer MoS₂, with two interfaces", "formula": "Mo12B58H8O91S24", "method": "A stack is periodic, with one perfect trigonal prismatic sheet of 12 formula units between the two faces of a film of the insulator. The film was melted and quenched alone by the learned potential PET-MAD, with every mass set to 25 u, and four hydrogens on each face, which extra anions balance (two H₂O in an oxide). Restraints kept it within 21 Å, the anions apart, and each hydrogen on an anion near its face. That potential, with D3's dispersion, laid the sheet on the film and set the stack's height. Then r²SCAN+rVV10 relaxed its atoms for up to about eight steps at Γ, and r²SCAN at one other k-point lined up the sheet and the film's middle by the potentials at their atoms. The insulator's edges are medians over 6 cells of the glass alone, which PET-MAD quenched and r²SCAN relaxed. They are from PBE0 with 1/ε∞ of exact exchange, in one snapshot of PET-MAD's zero-point and 300 K vibrations. The sheet is cut from the 2H crystal, as r²SCAN+rVV10 relaxes that. Its edges are the free sheet's in HSE06, each moved as spin–orbit coupling moves r²SCAN's. The code is our DFT code, but for the crystal, the spin–orbit shifts and the glass's ε∞, which are VASP's. VASP is version 6.6.1, in our patched build r9 for the channel, and its unpatched build for the permittivity. Stacks and cells of the glass are tested by their structures, with limits of our own, and those that fail are left out of the means. A stack fails if its film flew apart in the melt, if its film is polarised, if it holds a molecule of N₂, or if it partly crystallised. A cell of the glass fails for either of the last two reasons, and also counts as partly crystallised if neighbouring cations' bond-order vectors q₆ overlap by over 0.5 on average. One with a bond between two anions is also run in r²SCAN on 2×2×2 k-points, and fails unless it has a gap of at least 0.5 eV there. Any that fail several tests are counted under only one. The method's own check against measurements was made without these tests. A film counts as polarised if its ions' formal charges, such as −2 for O, add up to a dipole of over 15 e Å, or if its potential varies by over 1 eV with depth. That potential is r²SCAN's at the atoms, less the bulk glass's, averaged over each of six layers 3 Å deep, and without the part that the two surfaces share in the median of this design's films. In 2 of the 6 cells of the glass that count, the relaxation stopped with a force of over 0.1 eV/Å left. The largest is 0.24 eV/Å. In 1 of the 6 cells of the glass that count, the conduction edge passes over a different number of empty levels in the snapshot than at rest, so its shift with the vibrations is partly a change of level.", "check_against_measurements": {"summary": "This method failed its check, against 20 barriers for holes by photoemission on MoS₂ and WS₂ of one or more layers. A change of insulator was 1.31 eV off (root mean square), where 0.5 was allowed and predicting no change gives 1.28. The values were 1.0 eV off, and the worst, one each of TiO₂ and ZnO, 2.5 eV. Three changes of channel on silica were 0.95 eV off, against 0.57. Six conduction edges by internal photoemission were from 0.4 eV too low to 1.4 eV too high. These figures are from before hydrogen was tethered to the anions in the melt. The channel's gap, which the barrier for electrons subtracts, is unchecked, as are the density, the permittivity and the bonds.", "properties": {}}, "caveats": ["A stack has a gap if r²SCAN gives it over 0.3 eV at its one k-point. The others are averaged in, and the mean is unsound if they are the majority.", "By our own rule, a cell is partly crystallised if its cations' strongest Bragg peak is over half a perfect crystal's. Glassy ones have 0.15 to 0.4 of it, and some lie between.", "The hybrid's gaps of these glasses can miss those of real films by about 2 eV either way. Silica's is 9.9 eV against a measured 8.9 (Afanas'ev and Stesmans, 2000).", "The quick quench leaves defects in some films, such as molecules of water, or silicon with under four anions."], "caution": "Some of these results are doubtful; see the notes after them.", "this_stack": {"electron_barrier_ev": 3.859, "hole_barrier_ev": 4.436, "r2scan_gap_at_one_k_point_ev": 2.136}, "mean_of_all_stacks": {"electron_barrier_ev": 3.7, "hole_barrier_ev": 4.595, "percent_with_a_gap": 100.0}, "stacks_in_the_mean": "9 of 16", "partly_crystallised": false, "strongest_bragg_peak_of_the_cations": 0.119, "closest_pair_across_without_hydrogen": {"atoms": "S–O", "angstrom": 3.05}, "hydrogens_on_no_anion": 0, "oxygens_with_two_or_more_hydrogens": 2, "quench_ps": 14.7, "structure_from_learned_potential": {"lattice_angstrom": [[11.0, 0.0, 0.0], [-5.5, 9.526, 0.0], [0.0, 0.0, 28.753]], "sites_fractional": [["Mo", 0.1515, 0.657, 0.0576], ["S", 0.8194, 0.3242, 0.0035], ["S", 0.8184, 0.3228, 0.1115], ["Mo", 0.3182, 0.9896, 0.0577], ["S", 0.9853, 0.6575, 0.0037], ["S", 0.9853, 0.6571, 0.1121], ["Mo", 0.1507, 0.156, 0.0582], ["S", 0.8194, 0.8237, 0.0036], ["S", 0.8177, 0.8236, 0.1117], ["Mo", 0.3182, 0.491, 0.0579], ["S", 0.9857, 0.1571, 0.0038], ["S", 0.9839, 0.1567, 0.1118], ["Mo", 0.4856, 0.8237, 0.0573], ["S", 0.1518, 0.4907, 0.0036], ["S", 0.1513, 0.491, 0.1118], ["Mo", 0.485, 0.324, 0.0575], ["S", 0.1504, 0.9889, 0.0044], ["S", 0.1517, 0.9896, 0.1121], ["Mo", 0.6519, 0.6574, 0.0574], ["S", 0.3163, 0.323, 0.0045], ["S", 0.3188, 0.3241, 0.112], ["Mo", 0.8182, 0.9897, 0.0575], ["S", 0.4847, 0.6564, 0.0034], ["S", 0.4859, 0.6585, 0.1115], ["Mo", 0.6522, 0.1563, 0.0573], ["S", 0.3181, 0.8232, 0.0035], ["S", 0.3191, 0.8238, 0.1115], ["Mo", 0.8188, 0.4907, 0.0578], ["S", 0.4848, 0.157, 0.0034], ["S", 0.4859, 0.1573, 0.1113], ["Mo", 0.9844, 0.8228, 0.0581], ["S", 0.6525, 0.4906, 0.0037], ["S", 0.6508, 0.4911, 0.1112], ["Mo", 0.9855, 0.3238, 0.0577], ["S", 0.6524, 0.9899, 0.0031], ["S", 0.6518, 0.9901, 0.1115], ["B", 0.1102, 0.8879, 0.655], ["O", 0.3218, 0.2156, 0.8143], ["O", 0.6891, 0.2003, 0.3243], ["O", 0.895, 0.1842, 0.3295], ["O", 0.9391, 0.4292, 0.3714], ["O", 0.2942, 0.5407, 0.6613], ["B", 0.6016, 0.4549, 0.3909], ["B", 0.4355, 0.5336, 0.802], ["B", 0.6208, 0.1545, 0.8221], ["B", 0.9549, 0.9127, 0.2559], ["O", 0.4146, 0.4114, 0.645], ["B", 0.6585, 0.3623, 0.2217], ["O", 0.3246, 0.1637, 0.641], ["O", 0.7135, 0.2343, 0.7886], ["O", 0.784, 0.4722, 0.665], ["O", 0.15, 0.7439, 0.7599], ["O", 0.963, 0.1885, 0.6951], ["B", 0.9608, 0.3118, 0.697], ["O", 0.2542, 0.4511, 0.4868], ["B", 0.4466, 0.1577, 0.6428], ["O", 0.9108, 0.9335, 0.5903], ["O", 0.888, 0.9573, 0.7565], ["O", 0.3581, 0.1238, 0.2222], ["O", 0.2312, 0.1261, 0.9074], ["O", 0.0865, 0.0319, 0.2558], ["B", 0.7247, 0.0097, 0.8557], ["O", 0.5608, 0.2618, 0.6655], ["O", 0.61, 0.4368, 0.344], ["O", 0.7681, 0.8164, 0.6565], ["O", 0.9313, 0.5955, 0.7264], ["B", 0.1114, 0.1348, 0.2891], ["O", 0.4912, 0.1454, 0.8233], ["B", 0.0247, 0.4968, 0.3338], ["O", 0.4313, 0.9252, 0.4933], ["O", 0.0034, 0.6492, 0.4053], ["O", 0.5556, 0.3782, 0.8413], ["O", 0.7053, 0.9364, 0.4482], ["B", 0.1799, 0.1476, 0.3753], ["O", 0.6617, 0.5881, 0.4083], ["O", 0.6801, 0.5794, 0.8857], ["O", 0.1034, 0.6405, 0.3327], ["O", 0.9027, 0.6151, 0.4984], ["O", 0.1086, 0.7274, 0.5434], ["O", 0.4832, 0.6481, 0.8306], ["O", 0.5526, 0.9174, 0.5986], ["B", 0.1389, 0.848, 0.7364], ["O", 0.4631, 0.3971, 0.9148], ["B", 0.9058, 0.9016, 0.5442], ["B", 0.0431, 0.2145, 0.4213], ["B", 0.8423, 0.476, 0.488], ["B", 0.1826, 0.8041, 0.5813], ["B", 0.7892, 0.0421, 0.4188], ["B", 0.6963, 0.5301, 0.3122], ["B", 0.2447, 0.2831, 0.8167], ["O", 0.1464, 0.4615, 0.5959], ["O", 0.449, 0.0466, 0.6245], ["O", 0.4689, 0.1487, 0.294], ["O", 0.9294, 0.083, 0.416], ["O", 0.071, 0.903, 0.7601], ["B", 0.7678, 0.8339, 0.7659], ["O", 0.512, 0.5237, 0.7666], ["O", 0.9432, 0.2495, 0.7925], ["B", 0.0592, 0.5441, 0.8375], ["O", 0.7739, 0.4775, 0.2049], ["O", 0.9137, 0.4172, 0.5867], ["B", 0.5033, 0.2119, 0.2504], ["B", 0.8386, 0.2615, 0.7704], ["O", 0.7282, 0.0961, 0.3906], ["B", 0.6378, 0.7358, 0.6382], ["O", 0.7019, 0.647, 0.2897], ["O", 0.863, 0.3136, 0.7261], ["O", 0.9944, 0.5295, 0.7976], ["O", 0.0328, 0.3019, 0.4526], ["O", 0.6472, 0.8664, 0.8649], ["B", 0.4281, 0.8007, 0.4956], ["O", 0.11, 0.5499, 0.8756], ["B", 0.9299, 0.5058, 0.4075], ["B", 0.0244, 0.6225, 0.7608], ["B", 0.7734, 0.1667, 0.3491], ["O", 0.4756, 0.5616, 0.4545], ["B", 0.9705, 0.1764, 0.825], ["O", 0.8682, 0.0747, 0.8528], ["O", 0.1051, 0.1984, 0.83], ["O", 0.1165, 0.1168, 0.7269], ["O", 0.3132, 0.8228, 0.5872], ["B", 0.0339, 0.4307, 0.5678], ["O", 0.6169, 0.2215, 0.2208], ["O", 0.8412, 0.9296, 0.2564], ["O", 0.0413, 0.4197, 0.3001], ["O", 0.038, 0.41, 0.5214], ["B", 0.787, 0.3841, 0.5668], ["B", 0.7528, 0.8726, 0.4788], ["O", 0.6098, 0.7381, 0.5918], ["O", 0.8303, 0.5532, 0.2999], ["O", 0.4935, 0.1418, 0.3743], ["O", 0.1211, 0.8532, 0.6108], ["O", 0.0831, 0.2382, 0.2796], ["B", 0.4368, 0.9314, 0.6037], ["O", 0.5423, 0.3441, 0.4203], ["O", 0.1763, 0.2552, 0.6586], ["B", 0.1608, 0.4689, 0.6432], ["B", 0.8944, 0.8883, 0.6346], ["O", 0.6473, 0.0754, 0.8525], ["O", 0.68, 0.4767, 0.7363], ["B", 0.7975, 0.5095, 0.7106], ["O", 0.6567, 0.841, 0.7846], ["B", 0.3919, 0.987, 0.4598], ["B", 0.5941, 0.7812, 0.8268], ["O", 0.2144, 0.0721, 0.4046], ["O", 0.8373, 0.9466, 0.5152], ["O", 0.5043, 0.7773, 0.5288], ["B", 0.5639, 0.4498, 0.8813], ["O", 0.9762, 0.8398, 0.5271], ["O", 0.8458, 0.433, 0.4437], ["B", 0.9941, 0.7264, 0.5237], ["B", 0.0843, 0.1837, 0.6935], ["O", 0.7586, 0.7077, 0.7581], ["B", 0.6151, 0.6307, 0.4456], ["B", 0.6494, 0.572, 0.7548], ["B", 0.554, 0.8131, 0.5726], ["B", 0.3641, 0.5706, 0.4698], ["B", 0.5522, 0.1679, 0.331], ["B", 0.6747, 0.3633, 0.6427], ["O", 0.7651, 0.3769, 0.5201], ["O", 0.9453, 0.7826, 0.2583], ["B", 0.456, 0.2482, 0.8255], ["O", 0.7111, 0.7351, 0.4732], ["B", 0.3076, 0.2764, 0.6487], ["B", 0.4113, 0.5311, 0.6571], ["B", 0.5029, 0.2052, 0.4159], ["B", 0.0863, 0.7158, 0.3672], ["O", 0.1722, 0.1234, 0.3288], ["B", 0.8368, 0.6703, 0.2783], ["O", 0.3011, 0.4239, 0.8104], ["O", 0.6765, 0.3532, 0.5952], ["O", 0.1464, 0.858, 0.3639], ["B", 0.2134, 0.9478, 0.3998], ["O", 0.552, 0.3645, 0.2469], ["O", 0.4701, 0.1291, 0.4558], ["O", 0.1594, 0.2504, 0.3949], ["O", 0.185, 0.8778, 0.6913], ["B", 0.0224, 0.9894, 0.7461], ["O", 0.0504, 0.429, 0.6733], ["O", 0.5381, 0.646, 0.668], ["B", 0.0029, 0.2811, 0.3034], ["B", 0.1122, 0.3904, 0.4873], ["O", 0.005, 0.9171, 0.6639], ["O", 0.2759, 0.9078, 0.433], ["O", 0.3561, 0.6919, 0.4654], ["H", 0.3479, 0.1804, 0.1985], ["H", 0.7541, 0.8431, 0.2617], ["H", 0.8435, 0.4571, 0.1932], ["H", 0.2712, 0.0786, 0.2406], ["H", 0.3852, 0.3015, 0.9105], ["H", 0.2451, 0.0485, 0.9], ["H", 0.1637, 0.1209, 0.8846], ["H", 0.676, 0.6287, 0.9127]]}, "structure_after_r2scan": {"lattice_angstrom": [[11.0, 0.0, 0.0], [-5.5, 9.526, 0.0], [0.0, 0.0, 28.753]], "sites_fractional": [["Mo", 0.1352, 0.6255, 0.0613], ["S", 0.802, 0.292, 0.0071], ["S", 0.8026, 0.2917, 0.1151], ["Mo", 0.3014, 0.9586, 0.0616], ["S", 0.9683, 0.6256, 0.007], ["S", 0.969, 0.6258, 0.1156], ["Mo", 0.1347, 0.1252, 0.0621], ["S", 0.8015, 0.7922, 0.0074], ["S", 0.8019, 0.7925, 0.116], ["Mo", 0.3022, 0.4595, 0.0621], ["S", 0.9692, 0.1254, 0.0072], ["S", 0.9682, 0.1258, 0.1161], ["Mo", 0.4689, 0.7927, 0.0617], ["S", 0.1364, 0.4591, 0.0071], ["S", 0.1348, 0.4592, 0.1159], ["Mo", 0.4685, 0.2924, 0.0619], ["S", 0.1348, 0.959, 0.0075], ["S", 0.1348, 0.9581, 0.1162], ["Mo", 0.635, 0.6254, 0.0618], ["S", 0.3011, 0.2921, 0.0086], ["S", 0.3018, 0.292, 0.1166], ["Mo", 0.8019, 0.9593, 0.0617], ["S", 0.4685, 0.626, 0.0076], ["S", 0.4691, 0.6264, 0.1162], ["Mo", 0.635, 0.1252, 0.0616], ["S", 0.3022, 0.7925, 0.0072], ["S", 0.3014, 0.7918, 0.1158], ["Mo", 0.802, 0.4591, 0.0614], ["S", 0.4682, 0.1258, 0.0074], ["S", 0.4677, 0.1249, 0.1159], ["Mo", 0.9683, 0.7919, 0.0616], ["S", 0.6347, 0.4585, 0.0074], ["S", 0.6357, 0.459, 0.1161], ["Mo", 0.9694, 0.2923, 0.0613], ["S", 0.6353, 0.9591, 0.0072], ["S", 0.6354, 0.9593, 0.116], ["B", 0.118, 0.8894, 0.6552], ["O", 0.3291, 0.2569, 0.8176], ["O", 0.6928, 0.2046, 0.3249], ["O", 0.9005, 0.1913, 0.3305], ["O", 0.9441, 0.4332, 0.3721], ["O", 0.3044, 0.5326, 0.6539], ["B", 0.6058, 0.4567, 0.3849], ["B", 0.4403, 0.5702, 0.8014], ["B", 0.6288, 0.1933, 0.8151], ["B", 0.9651, 0.9048, 0.2635], ["O", 0.4175, 0.3974, 0.636], ["B", 0.6915, 0.3514, 0.227], ["O", 0.3291, 0.1498, 0.6352], ["O", 0.7051, 0.2368, 0.7748], ["O", 0.7741, 0.4777, 0.6625], ["O", 0.1384, 0.7459, 0.7618], ["O", 0.9676, 0.1864, 0.6857], ["B", 0.9649, 0.3095, 0.6879], ["O", 0.2567, 0.4673, 0.4778], ["B", 0.4516, 0.147, 0.6431], ["O", 0.9169, 0.9362, 0.5888], ["O", 0.9053, 0.9788, 0.7548], ["O", 0.3718, 0.1907, 0.2309], ["O", 0.206, 0.1604, 0.9111], ["O", 0.0918, 0.0314, 0.2582], ["B", 0.7289, 0.0554, 0.8521], ["O", 0.56, 0.2569, 0.6661], ["O", 0.6075, 0.4231, 0.3398], ["O", 0.7799, 0.7918, 0.6524], ["O", 0.928, 0.6071, 0.7216], ["B", 0.112, 0.1304, 0.2922], ["O", 0.5073, 0.1982, 0.817], ["B", 0.0332, 0.5028, 0.3353], ["O", 0.4536, 0.9424, 0.4953], ["O", 0.0089, 0.652, 0.4075], ["O", 0.5562, 0.4098, 0.8518], ["O", 0.7063, 0.935, 0.447], ["B", 0.1809, 0.1464, 0.3784], ["O", 0.663, 0.5926, 0.4001], ["O", 0.6543, 0.6202, 0.8921], ["O", 0.1133, 0.6467, 0.3353], ["O", 0.9057, 0.6144, 0.4995], ["O", 0.1166, 0.7308, 0.5421], ["O", 0.4842, 0.6912, 0.8262], ["O", 0.5544, 0.8998, 0.601], ["B", 0.1433, 0.8573, 0.7375], ["O", 0.4322, 0.4363, 0.9166], ["B", 0.9089, 0.9006, 0.5428], ["B", 0.0434, 0.2171, 0.4212], ["B", 0.8408, 0.4765, 0.4876], ["B", 0.1885, 0.8027, 0.5808], ["B", 0.791, 0.044, 0.4187], ["B", 0.6863, 0.4919, 0.2997], ["B", 0.2494, 0.3213, 0.8169], ["O", 0.1545, 0.4703, 0.5894], ["O", 0.4626, 0.0349, 0.6304], ["O", 0.4698, 0.1494, 0.2969], ["O", 0.9311, 0.0844, 0.4167], ["O", 0.0893, 0.9272, 0.7604], ["B", 0.7828, 0.8593, 0.7657], ["O", 0.5207, 0.55, 0.7697], ["O", 0.9401, 0.2646, 0.7835], ["B", 0.0117, 0.5083, 0.8333], ["O", 0.8159, 0.4452, 0.2095], ["O", 0.9198, 0.4238, 0.5836], ["B", 0.5113, 0.2205, 0.2558], ["B", 0.833, 0.2653, 0.7589], ["O", 0.7327, 0.1023, 0.3913], ["B", 0.6491, 0.7194, 0.6335], ["O", 0.711, 0.6309, 0.2837], ["O", 0.8607, 0.31, 0.7138], ["O", 0.9633, 0.5289, 0.7942], ["O", 0.0291, 0.3054, 0.4511], ["O", 0.639, 0.9128, 0.8591], ["B", 0.4441, 0.8145, 0.4949], ["O", 0.0435, 0.4767, 0.87], ["B", 0.9316, 0.5085, 0.4079], ["B", 0.0106, 0.6283, 0.759], ["B", 0.7791, 0.1731, 0.3499], ["O", 0.4812, 0.5769, 0.4472], ["B", 0.9721, 0.2058, 0.8199], ["O", 0.8708, 0.1075, 0.8488], ["O", 0.1079, 0.234, 0.826], ["O", 0.1305, 0.1341, 0.7222], ["O", 0.3202, 0.8234, 0.5861], ["B", 0.0405, 0.4445, 0.5626], ["O", 0.6017, 0.2113, 0.2206], ["O", 0.8466, 0.9138, 0.2644], ["O", 0.0583, 0.4269, 0.3031], ["O", 0.0463, 0.4349, 0.5157], ["B", 0.7882, 0.3819, 0.5657], ["B", 0.7553, 0.8688, 0.4761], ["O", 0.6226, 0.7317, 0.5877], ["O", 0.8389, 0.5391, 0.3007], ["O", 0.5003, 0.1438, 0.3773], ["O", 0.1235, 0.8434, 0.612], ["O", 0.0904, 0.2385, 0.2829], ["B", 0.4435, 0.9219, 0.6058], ["O", 0.5491, 0.3539, 0.4184], ["O", 0.1776, 0.2419, 0.648], ["B", 0.1706, 0.4704, 0.6365], ["B", 0.9044, 0.8846, 0.6321], ["O", 0.6665, 0.1363, 0.8505], ["O", 0.6788, 0.5, 0.7338], ["B", 0.7917, 0.5247, 0.7071], ["O", 0.6746, 0.875, 0.7818], ["B", 0.4064, 0.0016, 0.4631], ["B", 0.5988, 0.8223, 0.8225], ["O", 0.221, 0.0773, 0.4087], ["O", 0.8354, 0.9392, 0.5139], ["O", 0.5175, 0.7816, 0.5267], ["B", 0.5441, 0.4865, 0.8875], ["O", 0.983, 0.8417, 0.5265], ["O", 0.8427, 0.4345, 0.443], ["B", 0.0002, 0.7279, 0.5229], ["B", 0.0903, 0.1835, 0.6851], ["O", 0.769, 0.7297, 0.7605], ["B", 0.6206, 0.6362, 0.4381], ["B", 0.6556, 0.5966, 0.7556], ["B", 0.5628, 0.8064, 0.5713], ["B", 0.3718, 0.5876, 0.4635], ["B", 0.5569, 0.1716, 0.3339], ["B", 0.6719, 0.3581, 0.6424], ["O", 0.7611, 0.3771, 0.5196], ["O", 0.9664, 0.7818, 0.2698], ["B", 0.4637, 0.2902, 0.8286], ["O", 0.7205, 0.7346, 0.4671], ["B", 0.3098, 0.2628, 0.6401], ["B", 0.4185, 0.518, 0.6497], ["B", 0.5111, 0.2155, 0.4173], ["B", 0.0955, 0.7208, 0.3702], ["O", 0.1648, 0.1115, 0.3327], ["B", 0.8492, 0.6604, 0.2834], ["O", 0.3056, 0.4622, 0.8099], ["O", 0.6779, 0.3377, 0.5956], ["O", 0.1589, 0.8632, 0.3687], ["B", 0.2231, 0.9541, 0.4044], ["O", 0.6144, 0.3843, 0.2595], ["O", 0.4804, 0.1438, 0.4583], ["O", 0.1613, 0.2516, 0.3963], ["O", 0.1909, 0.8812, 0.6924], ["B", 0.0399, 0.0115, 0.7447], ["O", 0.0623, 0.4294, 0.6672], ["O", 0.5466, 0.6283, 0.6622], ["B", 0.0137, 0.2868, 0.3058], ["B", 0.1157, 0.4063, 0.4817], ["O", 0.0172, 0.9265, 0.6619], ["O", 0.2874, 0.9179, 0.4382], ["O", 0.3693, 0.712, 0.4631], ["H", 0.3761, 0.191, 0.1971], ["H", 0.764, 0.8229, 0.2705], ["H", 0.8565, 0.4045, 0.1896], ["H", 0.2807, 0.1117, 0.2415], ["H", 0.3578, 0.3387, 0.9126], ["H", 0.2209, 0.0813, 0.9122], ["H", 0.1447, 0.1437, 0.8849], ["H", 0.6391, 0.6708, 0.9166]]}, "definitions": "The barrier for holes is the channel's valence edge less the insulator's, and that for electrons is the insulator's conduction edge less the channel's. By our own rule, the glass's valence edge passes over one filled level for every 20 anions, which in oxides usually puts it 0.2 to 0.7 eV under the highest, and with nitrogen can put it further. Its conduction edge passes over up to as many empty levels that are spread over fewer than ten atoms.", "notes_on_the_results": {"caveats": ["The barriers rest on the dipoles of the film's faces, which the potential and the assumed amount of hydrogen set, and the standard errors leave that out. The potential feels no long-range field, and nothing keeps a film unpolarised. So a stack's barriers are for the film's middle, between faces whose own can differ by up to 1 eV in the stacks that count. An insulator that is grown on a sheet may meet it quite differently, and its screening of the sheet's gap isn't included."]}, "run_times": ["r²SCAN and HSE06 on the channel in our DFT code, 2 runs (3 to 12 atoms): 8 to 30 s each on 16 vCPUs (AMD EPYC, Intel Xeon).", "melt, quench and vibrations of the glass with PET-MAD, 6 runs (130 atoms): 1,594 to 1,760 s each on 4 vCPUs (Intel Xeon).", "r²SCAN relaxation of the glass in our DFT code, 6 runs (130 atoms): 505 to 1,236 s each on 16 vCPUs (AMD EPYC, Intel Xeon).", "levels of the glass in our DFT code, once with HSE06 and twice with dielectric-dependent PBE0, 6 runs (130 atoms): 222 to 370 s each on 16 vCPUs (AMD EPYC, Intel Xeon).", "melt and quench of the film with PET-MAD, 16 runs (157 atoms): 2,784 to 7,481 s each on 4 vCPUs (AMD EPYC).", "relaxation of the sheet on the film with PET-MAD and D3, 16 runs (193 atoms): 458 to 1,107 s each on 4 vCPUs (AMD EPYC, Intel Xeon).", "r²SCAN+rVV10 relaxation of the stack in our DFT code, 16 runs (193 atoms): 52 to 157 s each on 16 vCPUs (AMD EPYC, Intel Xeon)."]}